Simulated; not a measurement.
{"material": "amorphous Al₅₆P₂₄Si₁₃La₇ oxide", "nominal_atomic_percent": {"Al": 19.96, "La": 2.5, "O": 64.35, "P": 8.56, "Si": 4.63}, "how_its_cells_were_made": "The learned potential PET-MAD-S 1.6 cooled 6 melts of about 100 atoms (starting temperature 3700 to 4500 K) at 81 to 98 K/ps, with its pressure corrected to DFT's, to 45% of their starting temperature, and then to 300 K in a few ps. VASP, in r²SCAN+rVV10 without spin, then relaxed each glass's atoms and volume at 0 K. Springs kept the hot anions from pairing. So fast a quench leaves more disorder than a real glass has, and the composition may really crystallise or unmix.", "cell": "Number 6 of 6. One cell's values scatter about the glass's.", "atoms_in_the_cell": {"Al": 20, "La": 2, "O": 63, "P": 8, "Si": 5}, "structure": {"method": "A learned potential's quench, last relaxed in r²SCAN+rVV10 by our DFT code.", "cubic_cell_side_angstrom": 10.941, "positions_angstrom": {"Al": [[9.74, 9.07, 6.49], [8.73, 6.48, 4.78], [0.89, 0.03, 7.66], [10.27, 1.41, 9.96], [6.19, 8.69, 1.14], [8.98, 7.55, 10.13], [5.31, 1.05, 0.88], [4.3, 4.93, 8.62], [1.99, 10.66, 10.51], [10.1, 6.19, 7.45], [0.44, 1.7, 3.67], [4.67, 1.36, 3.87], [0.47, 8.38, 9.14], [9.32, 4.26, 3.3], [10.49, 6.21, 1.75], [1.56, 8.28, 1.36], [2.45, 1.77, 1.43], [3.62, 2.45, 9.61], [9.87, 3.57, 5.8], [3.42, 8.28, 5.63]], "La": [[7.65, 3.69, 8.22], [3.54, 5.4, 1.82]], "O": [[0.63, 1.81, 1.88], [5.22, 4.04, 7.33], [6.23, 2.13, 3.49], [2.06, 3.57, 1.14], [3.91, 8.87, 7.21], [2.6, 10.92, 7.31], [8.74, 10.48, 6.77], [7.69, 9.37, 0.72], [0.19, 9.33, 7.62], [6.89, 5.12, 10.05], [7.07, 10.69, 9.61], [8.78, 4.73, 5.0], [0.75, 6.27, 6.81], [10.89, 1.06, 6.67], [4.15, 4.0, 10.08], [9.19, 1.57, 8.6], [10.09, 2.79, 4.05], [6.71, 2.04, 1.08], [4.1, 1.71, 2.04], [7.09, 6.98, 4.61], [5.12, 1.25, 10.02], [9.26, 0.57, 0.15], [2.0, 2.45, 4.12], [3.44, 2.33, 7.92], [4.1, 10.63, 3.57], [5.12, 10.71, 8.01], [5.45, 4.04, 1.99], [4.98, 8.27, 4.93], [7.4, 7.44, 9.37], [1.16, 9.02, 10.71], [0.61, 8.9, 2.7], [3.18, 3.94, 5.76], [10.24, 7.01, 8.99], [6.57, 1.67, 8.01], [3.31, 9.96, 9.49], [5.11, 6.46, 8.93], [10.49, 4.37, 1.83], [2.63, 5.22, 8.19], [9.38, 6.87, 0.66], [0.69, 0.37, 9.4], [5.76, 7.18, 0.29], [2.62, 1.46, 10.62], [9.58, 4.55, 7.43], [1.96, 7.56, 8.55], [1.24, 6.58, 1.38], [2.01, 8.96, 4.81], [10.42, 9.07, 4.87], [8.66, 2.33, 6.29], [2.11, 4.93, 3.76], [9.22, 7.31, 6.35], [4.59, 1.83, 5.54], [3.27, 8.43, 1.91], [0.71, 3.92, 5.69], [2.44, 10.76, 1.4], [7.89, 3.75, 2.45], [4.93, 6.28, 3.45], [10.8, 2.95, 10.55], [0.78, 0.05, 4.04], [9.68, 6.17, 3.32], [5.07, 10.21, 1.13], [9.42, 9.24, 9.77], [6.19, 8.38, 2.81], [3.04, 6.74, 6.31]], "P": [[1.96, 3.87, 4.81], [2.1, 6.46, 7.48], [6.05, 0.63, 8.91], [6.56, 3.05, 2.28], [0.73, 9.47, 4.11], [3.66, 10.09, 8.02], [5.78, 7.42, 3.94], [6.3, 6.51, 9.91]], "Si": [[4.18, 2.94, 6.61], [9.29, 1.04, 7.04], [3.71, 9.98, 2.15], [0.45, 3.28, 1.05], [8.45, 10.25, 10.58]]}}, "density": {"method": "The volume that VASP's r²SCAN+rVV10 gave after the learned potential's quench.", "known_error": "It was 4% from the measured density (root mean square) in 45 oxide glasses and dense films.", "g_per_cm3": 2.81}, "thermal_conductivity": {"method": "Calculated by the harmonic theory of Allen and Feldman, in r²SCAN+rVV10 without spin, by our plane-wave PAW DFT code. That relaxed the cell's atoms again at its volume, to 0.003 eV/Å, and found its force constants by perturbation theory, at 500 eV and Γ. They were interpolated to 4×4×4 wavevectors, with the long-ranged forces of the Born charges. A mode's diffusivity sums its couplings to the others by the heat flux, and we gave that sum's delta function a Gaussian's standard deviation of 1.6 meV, which is four spacings of the lower half of the modes. The modes have Bose–Einstein statistics, and the structure is frozen at every temperature. Anharmonicity, the long free paths of sound waves, any electrons' heat and a film's interfaces are left out.", "known_error": "It usually reads low, and it failed its check on films. For about 55 bulk oxide glasses at room temperature, it gave a median 0.8 of the measured value, and 0.65 to 1.1 for eight in ten. About a quarter of those were measured as diffusivities, which we multiplied by our own heat capacities. For 19 oxide and nitride films the median was 0.8 too, but that range was 0.5 to 1.6, and it predicted the changes between one laboratory's films no better than assuming none. In–Zn and In–Ga–Zn oxides read 0.45 to 0.75, and no oxide of Hf or Zr could be checked. Other temperatures are nearly unchecked, and the cold values can be much lower still, as Si₃N₄'s was at 100 K.", "at_300_k_w_per_m_k": 0.803, "along_x_y_and_z_at_300_k_w_per_m_k": [0.761, 0.848, 0.801], "by_temperature_w_per_m_k": {"100 K": 0.383, "150 K": 0.543, "200 K": 0.658, "250 K": 0.741, "300 K": 0.803, "400 K": 0.886, "500 K": 0.937, "600 K": 0.969}}, "dielectric_response": {"method": "Perturbation theory in r²SCAN+rVV10 by our DFT code, on a shifted 2×2×2 mesh, with the ions' part from the harmonic modes at Γ. One soft mode can dominate that part in a cell.", "known_error": "These weren't themselves checked against measurements. In 356 oxide cells both constants were a median 2% above those of a method in VASP, whose static constant erred by about 25% against measured oxides. That one was 1.6 to 1.8 times too high for five of nine films with much La or Zr, and only 0.4 to 0.6 of the four highest measured constants, those of Nb₂O₅, SrTa₂O₆, LaLuO₃ and a bismuth borate.", "electronic_dielectric_constant": 2.46, "static_dielectric_constant": 6.37, "mean_born_charges_e": {"Al": 2.71, "La": 3.98, "O": -1.69, "P": 3.6, "Si": 3.06}}, "run_times": ["r²SCAN+rVV10 relaxation, perturbation theory with a field and Allen–Feldman sums in our DFT code (98 atoms): 425 s on 16 vCPUs (AMD EPYC)."]}